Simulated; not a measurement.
{"formula": "BaTb2PdO5", "space_group": "P4/mbm", "property": "refractive index and optical absorption", "method": {"name": "r²SCAN by independent particles, moved to HSE06's gap, without excitons, local fields, phonons or spin–orbit coupling", "program": "our DFT code"}, "notes": ["The 4f electrons of Tb are held in the core, so every transition from or to them is missing, and the real crystal can absorb light below these onsets.", "If this gap lies between the filled and the empty d levels of Pd, excitations within that shell can absorb light far below it.", "The onsets share the error of HSE06's gap. We have no test on such crystals, and in our tests on nine compounds of Pd, Pt or Ir without moments, none an oxide, fluoride or chloride, HSE06 missed the measured gap by 0.3 eV on average, either way.", "Coordinates of k are in the reciprocal axes of the conventional cell.", "The remaining notes are on the crystal's structure and ground state.", "Tb is calculated as trivalent, with its 4f electrons held in the core, so their moment and levels are left out. Its PAW file is pslibrary's, regenerated with an added f projector that was set by agreement with VASP.", "The gap in r²SCAN is usually too narrow, but the 4f levels that are left out, above all Pr's and Tb's, can really lie inside a wide gap, and make the real one narrower still."], "values": {"refractive_index_at_long_wavelengths": 2.15, "electronic_permittivity": 4.62, "refractive_index_at_589_nm": 2.2, "refractive_index_at_589_nm_by_polarisation": {"across c": 2.17, "along c": 2.27}, "birefringence_at_long_wavelengths": 0.079, "birefringence_at_589_nm": 0.096, "abbe_number": 29, "onset_of_direct_absorption_at_1_per_μm_eV": 4.12, "onset_above_band_gap_eV": 0.19, "onset_of_direct_absorption_at_10_per_μm_eV": 4.28, "direct_absorption_at_589_nm_per_μm": 0, "efficiency_of_an_ideal_solar_cell_0.5_μm_thick_by_direct_absorption_percent": 0.0}, "structure": {"cell": {"a": 6.547, "c": 5.864}, "sites": [["Ba", "2a", 0, 0, 0], ["Tb", "4h", 0.1729, 0.6729, 0.5], ["Pd", "2d", 0, 0.5, 0], ["O", "2b", 0, 0, 0.5], ["O", "8k", 0.3592, 0.8592, 0.2577]], "relaxed_in": "r²SCAN", "starting_structure": "a measured one from the Crystallography Open Database"}, "ground_state": {"method": "r²SCAN", "program": "our DFT code", "energy_above_hull_meV_per_atom": 0, "magnetic_order_without_4f_moments": "none"}, "notes_on_the_results": {"notes": ["Every transition is moved up by 1.41 eV, which makes the least direct gap 4.06 eV, as in HSE06. The band gap in HSE06 is 3.93 eV, and without phonons nothing is absorbed between the two.", "The transition across r²SCAN's least direct gap, at a point near k = (0.2, 0.2, 0.42), is forbidden or nearly so: its Kane energy 2|p|²/m is under 0.01 eV. The first transition at that point whose mean Kane energy is 1 eV or more lies 2.47 eV higher.", "The polarisations' onsets lie close together: their spread, from where one reaches 1 per μm to where all do, is 0.02 eV.", "Up to 11 eV, the mean ε₂, smoothed, has 5 peaks, of which the lowest in energy and the most prominent are 1.1 at 4.4 eV, 5.9 at 6.3 eV, 5.6 at 9.5 eV and 6.1 at 10.5 eV."], "on_the_method": {"known_error": "We have no test with 4f electrons held in the core, and in our tests on 54 other crystals with direct gaps over 1.2 eV, it missed the refractive index measured below the gap by 3% on average."}}, "run_times": {"this_property": ["Our DFT code, HSE06 single point with band energies (18 atoms, 36 k-points, bands at 7 k-points): 2.9 min on 16 vCPUs (AMD EPYC).", "Our DFT code, r²SCAN single point with independent-particle optics, 2 runs (18 atoms, 72 k-points): 16 s (1 k-point for the optics, 69 empty bands) and 4.8 min (95 empty bands) on 4 vCPUs (AMD EPYC).", "Together these used 66 vCPU-minutes."]}}